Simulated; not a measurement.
{"formula": "BaHo2ZnO5", "space_group": "Pnma", "property": "relaxed structure and ground state", "method": {"name": "r²SCANh", "program": "our DFT code", "in_general": "The crystal is relaxed with density functional theory in our DFT code, a plane-wave PAW code, using r²SCANh, a hybrid of r²SCAN with a tenth of exact exchange, with spin. DFT starts from a learned potential's guess (PET-MAD or PET-OMat) where that lies near the starting structure, and from the starting structure too where the guess goes far. A few collinear magnetic orders are tried wherever a moment survives, and the relaxation keeps the starting symmetry unless such an order lowers it. All this is at 0 K, for perfectly ordered crystals, without zero-point energy, spin–orbit coupling, a Hubbard U or long-range dispersion forces. Here r²SCAN relaxes each crystal first and searches its magnetic orders. r²SCANh then relaxes it again on a coarser k-mesh, and its energy is corrected to the usual mesh by the change that r²SCAN shows between the two. That leaves an error of about 2 meV per atom in an insulator, and up to 20 in a metal. Where both functionals give a crystal no moments and a gap of over 0.15 eV, and r²SCAN shows that the coarser mesh displaces its structure, that is corrected in the same way.", "caveats": ["Holding 4f in the core can leave false steps in formation energy against La and Lu, which keep it in the valence. We haven't measured them in r²SCANh. A frozen 4f shell overstates the lanthanides' contraction. In our r²SCAN tests against measured cells, insulators' volumes were typically 2% too large with Pr or Nd and 1 to 2% too small with Dy to Tm, against 0.5% too large with Y, La or Lu.", "Our PAW files hold the 4f electrons of Ho in the core, as those of a trivalent ion, so its 4f moments and levels are left out unless a method treats that shell by name."]}, "notes": ["Ho is calculated as trivalent, with its 4f electrons held in the core, so their moment and levels are left out. Its PAW file is pslibrary's, regenerated by Quantum ESPRESSO 7.5's atomic code with an added f projector that was set by agreement with VASP.", "Holding 4f in the core can leave false steps in formation energy against La and Lu, which keep it in the valence. We haven't measured them in r²SCANh. A frozen 4f shell overstates the lanthanides' contraction. In our r²SCAN tests against measured cells, insulators' volumes were typically 2% too large with Pr or Nd and 1 to 2% too small with Dy to Tm, against 0.5% too large with Y, La or Lu."], "values": {"volume_Å3_per_atom": 13.53, "density_g_per_cm3": 8.35, "formation_energy_eV_per_atom": -3.222, "band_gap_eV": 4.51, "least_direct_gap_eV": 4.51, "magnetic_order_without_4f_moments": "none"}, "structure": {"cell": {"a": 12.248, "b": 5.67, "c": 7.014}, "sites": [["Ba", "4c", 0.1005, 0.25, 0.0776], ["Ho", "4c", 0.2079, 0.25, 0.6206], ["Ho", "4c", 0.4256, 0.25, 0.9002], ["Zn", "4c", 0.3493, 0.25, 0.3091], ["O", "4c", 0.3987, 0.25, 0.5758], ["O", "8d", 0.066, 0.5022, 0.6649], ["O", "8d", 0.2248, 0.0009, 0.3594]], "relaxed_in": "r²SCANh", "starting_structure": "a measured one from the Crystallography Open Database", "before_relaxation": {"space_group": "Pnma", "cell": {"a": 12.348, "b": 5.714, "c": 7.074}, "sites": [["Ba", "4c", 0.0997, 0.25, 0.0765], ["Ho", "4c", 0.208, 0.25, 0.6201], ["Ho", "4c", 0.4256, 0.25, 0.8995], ["Zn", "4c", 0.3504, 0.25, 0.3099], ["O", "4c", 0.4029, 0.25, 0.577], ["O", "8d", 0.0719, 0.503, 0.6618], ["O", "8d", 0.2218, 0.004, 0.3447]]}}, "measured": ["Measured at an unlisted temperature: a = 12.348 Å, b = 5.714 Å and c = 7.074 Å (Nakamura et al., Journal of the Ceramic Society of Japan 126, 292, 2018; COD 1549363). The relaxed volume is 2.4% smaller. In the measured cell, the relaxed fractional coordinates put every atom within 0.12 Å of its measured place."], "notes_on_the_results": {"notes": ["Relaxed BaHo₂ZnO₅: space group Pnma, 36 atoms in the primitive cell, 13.53 Å³ per atom, 8.35 g/cm³", "Neighbours: Ba has 11 O at 2.70 to 3.26 Å and 1 Zn at 3.18 Å. Ho1 and Ho2 have 7 O at 2.27 to 2.36 Å and 1 Zn at 2.79 to 3.02 Å. Zn has 5 O (1 at 1.97, 2 at 2.02 and 2 at 2.11 Å) and 2 Ho at 2.79 and 3.02 Å [ZnO₅ square pyramid]. O1 has 1 Zn at 1.97 Å, 2 Ho at 2.30 and 2.36 Å and 3 Ba (1 at 2.70 and 2 at 2.84 Å). O2 and O3 have 1 Zn at 2.02 to 2.11 Å, 3 Ho at 2.27 to 2.35 Å and 2 Ba at 2.87 to 3.26 Å. The shortest Ho–Ho distance is 3.31 Å, Ba–Ho 3.47 Å and Ba–Ba 3.91 Å.", "Formation energy: −3.222 eV per atom, from bcc Ba (space group Im-3m), hcp Ho (space group P6_3/mmc, with weak ferromagnetic 5d moments in r²SCANh), hcp Zn (space group P6_3/mmc) and O₂ molecules.", "Magnetism: no moments. Ho's 4f moment is left out, since its 4f electrons are held in the core.", "r²SCAN had relaxed the crystal to 13.61 Å³ per atom.", "Band gap (r²SCANh): 4.51 eV, direct, at Γ. On this structure r²SCAN's gap is 3.66 eV, and direct."]}, "run_times": {"this_calculation": ["The learned potential PET-OMat, first guess at the structure, which DFT may not use (36 atoms): 9 s on 4 vCPUs (AMD EPYC).", "Our DFT code, r²SCAN single point, 3 runs (36 atoms): from 11 s (24 k-points, spin-polarised) to 18 s (80 k-points) on 16 vCPUs, summing to 41 s.", "Our DFT code, r²SCAN single point (36 atoms, 8 k-points): 12 s on 4 vCPUs (AMD EPYC).", "Our DFT code, r²SCAN relaxation (36 atoms, 24 k-points, 5 steps): 10 s on 16 vCPUs (AMD EPYC).", "Our DFT code, r²SCANh relaxation (36 atoms, 8 k-points, 5 steps): 3.8 min on 16 vCPUs (AMD EPYC).", "Our DFT code, r²SCAN single point with band energies, 3 runs (36 atoms, 24 k-points): from 16 s (bands at 58 k-points) to 50 s (bands at 15 k-points) on 16 vCPUs, summing to 93 s.", "Our DFT code, r²SCAN single point with band energies (36 atoms, 24 k-points, bands at 6 k-points): 26 s on 4 vCPUs (AMD EPYC).", "Our DFT code, r²SCANh single point with band energies (36 atoms, 18 k-points, bands at 3 k-points): 3.2 min on 16 vCPUs (AMD EPYC).", "Together these used 2.5 vCPU-hours."]}}